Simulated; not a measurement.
{"formula": "LaSbO4", "space_group": "P2_1/c", "property": "point defect", "of": {"defect": "Eu on La's site"}, "method": {"name": "r²SCAN supercell at one k-point, searched from several starting structures in PBEsol, corrected for its size, and set against HSE06's band edges", "program": "VASP 6.6.1, with our DFT code for the band edges and the permittivity, and pydefect 0.10.1 for the correction", "known_error": "Levels of a 4f shell weren't checked against measurement, but in r²SCAN Eu's lay 1.1 and 2.9 eV nearer the valence band, in two crystals, than an empirical model of spectra puts them; formation energies were 0.5 eV off for Schottky and Frenkel pairs, nearly all in halides, and a like calculation of neutral oxygen vacancies was 0.8 eV off."}, "notes": ["Charges from +2 to −2 were calculated, in a supercell of 96 atoms whose images lie 10.8 Å apart. There, at one mean-value k-point, away from Γ, VASP relaxed 17 defect structures with PBEsol, and then, with r²SCAN, the best at each charge that the defect held. A relaxation stops, often at its first step in the second functional, once it is predicted to gain under 4 meV more in the first or 8 meV in the second, and that gain is counted. One that runs out of steps may have up to 50 meV left. The size correction (after Kumagai and Oba) uses a static permittivity of 12.4 to 18.3 by axis.", "Where Eu has a partly filled d or f shell, its levels are less sure, since r²SCAN misplaces such a shell. Spin–orbit coupling is left out, though it is strong in the f shell of Eu.", "The remaining notes are on the crystal's structure and ground state.", "The gap in r²SCAN is typically 20 to 30% too narrow, by our tests."], "caution": "Some of these results are doubtful; see the notes after them.", "structure": {"cell": {"a": 5.421, "b": 5.095, "c": 13.672, "beta": 109.52}, "sites": [["La", "4e", 0.1553, 0.1994, 0.1638], ["Sb", "4e", 0.4189, 0.2485, 0.4306], ["O", "4e", 0.0877, 0.1244, 0.333], ["O", "4e", 0.2563, 0.5638, 0.4722], ["O", "4e", 0.3632, 0.0714, 0.5552], ["O", "4e", 0.4948, 0.1045, 0.8136]], "relaxed_in": "r²SCAN", "starting_structure": "a calculated one from the Materials Project"}, "values": {"host_band_gap_eV": 4.96, "stable_charges": [1, 0, -1], "transition_levels": [{"charges": "+1/0", "above_valence_band_eV": 0.86, "below_conduction_band_eV": 4.1}, {"charges": "0/-1", "above_valence_band_eV": 3.53, "below_conduction_band_eV": 1.43}], "formation_energy_with_fermi_level_at_valence_band_top_eV": {"+1": -0.58, "0": 0.28, "-1": 3.8, "-2": 8.96}, "formation_energy_with_fermi_level_in_mid_gap_eV": 0.28, "growth_for_these_energies": {"favours_the_defect": "most", "chemical_potentials_from_elements_at_0_K_eV": {"Eu": -6.55, "La": -8.07}, "in_equilibrium_with": ["solid EuSbO₄ from the Materials Project"]}, "unpaired_electrons": {"+1": 5, "0": 6, "-1": 7}, "capture_of_a_carrier": {"charge_before": -1, "captures": "hole", "zero_phonon_line_eV": 3.53, "relaxation_energy_eV": 0.6, "mean_phonon_energy_meV": 69, "huang_rhys_factor": 8.7, "classical_barrier_to_nonradiative_capture_eV": 3.56, "emission_peak_if_radiative_eV": 2.93, "emission_width_at_300_K_eV": 0.51}}, "ground_state": {"method": "r²SCAN", "program": "our DFT code", "energy_above_hull_meV_per_atom": 0, "magnetic_order": "none"}, "notes_on_the_results": {"notes": ["Aligned by the mean electrostatic potential, HSE06's valence-band top lies 0.78 eV below r²SCAN's, and its conduction-band bottom 0.34 eV above r²SCAN's, whose gap is 3.84 eV with the supercell's settings. These values leave out spin–orbit coupling, which hardly changes the ground state's gap. Unless it is said below, a deep level stays put while those edges move, so its depth changes by that edge's shift.", "At a charge of 0, with six unpaired electrons and 97% of the atoms' spin on one Eu, it has 6 O at 2.34 to 2.46 Å, where La had 6 O at 2.39 to 2.54 Å. At a charge of −1, with seven unpaired electrons and 97% of the atoms' spin on one Eu, it has 6 O at 2.43 to 2.56 Å, where La had 6 O at 2.39 to 2.54 Å. At a charge of +1, with five unpaired electrons and 85% of the atoms' spin on one Eu, it has 6 O at 2.31 to 2.43 Å, where La had 6 O at 2.39 to 2.54 Å.", "At a charge of −1 the defect can capture a hole from the valence-band top, which frees 3.53 eV. The atoms then move, by 2.2 amu^½ Å in mass-weighted distance, and give 0.60 eV to phonons, so the emission peaks at 2.93 eV. Of that relaxation, 0.32 eV is the correction for the cell's size, mostly for the ions' polarisation beyond it. The motion and its forces are only those within the cell. By the forces that set off that motion, the phonons' mean energy is 69 meV, and so the Huang–Rhys factor is 8.7. That makes the band 0.48 eV wide at half its height in the cold, and 0.51 eV at 300 K. The two states' parabolas cross 3.6 eV up, which is the classical barrier to capture without light. Any error in HSE06's gap passes into these energies. Stiff modes rule the phonons' mean energy, so the Huang–Rhys factor is a lower bound. This isn't the light of a transition within Eu's own d or f shells, which wasn't calculated. The hole is taken from its band's edge, though by this method it first traps itself in this crystal, by 0.83 eV, which would lower the zero-phonon line by as much. In our tests in GaN, this method's emission peaks were 0.15 to 0.9 eV too low.", "O₂ is taken as no richer than at 1000 K and 1 bar, and all else is at 0 K. With the Fermi level less than 0.58 eV above the valence-band top, or less than 1.16 eV below the conduction-band bottom, its energy is below zero, so it would form until it had pushed the Fermi level back.", "By this method, the last hole at a charge of +1 is bound hardly more deeply, if at all, than one that traps itself in the perfect crystal, which gains 0.83 eV with its self-interaction avoided. So it may belong or pass to the host, and that charge may not be stable. Each charge's spin was set by Hund's rule. An electron that might trap itself beside it wasn't sought. Only the nearest neighbours are listed, so longer bonds may be left out. HSE06 often makes so wide a gap too narrow, by a few tenths of an eV or, in the widest, by over 2 eV, so levels may lie further from one edge or both than is given, and one just inside the true gap may be missed. The edges' error also passes into the formation energies of charged states, and of those with a shallow or localised carrier.", "The remaining notes are on the crystal's structure and ground state.", "Only estimates put some other structures of this formula higher, so one may still be lower. They rest partly on a stored DFT result in ABINIT's r²SCAN, shifted by a fit to the scale of our DFT code's r²SCAN, and partly on a structure that a learned potential relaxed, and DFT didn't."]}, "run_times": {"this_property": ["Our DFT code, r²SCAN single point (24 atoms, 32 k-points): 17 s on 4 vCPUs (AMD EPYC).", "Our DFT code, HSE06 single point (24 atoms, 18 k-points): 1.7 min on 16 vCPUs (AMD EPYC).", "Our DFT code, r²SCAN single point with band energies (24 atoms, 60 k-points, bands at 4 k-points): 11 s on 16 vCPUs (AMD EPYC).", "Our DFT code, r²SCAN DFPT Γ-point phonons, permittivity and Born charges with their ground state (24 atoms, 32 k-points, further k-points of its own for the field's response): 80 s on 16 vCPUs (AMD EPYC).", "pydefect, finite-size charge corrections, 18 runs: 2 to 3 s each on 4 vCPUs (AMD EPYC), summing to 46 s.", "Its runs, timed or not, include those on the perfect crystal, and any on an element, but not those behind its hull of competing phases."]}}